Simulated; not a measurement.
{"formula": "Zn2SiO4", "space_group": "Pnma", "property": "point defect", "of": {"defect": "P on Si's site"}, "method": {"name": "DD-RSH-CAM supercell at one k-point, with the atoms held where r²SCAN left them after a search in PBEsol, and corrected for its size", "program": "VASP 6.6.1, with our DFT code for the band gap and the permittivities, and pydefect 0.10.1 for the correction", "known_error": "Seventeen donors' levels were 0.19 eV from measured ones on average, but the six deeper than 0.1 eV were 0.4 off and the worst 1.7."}, "notes": ["Charges from +1 to −1 were calculated, in a supercell of 112 atoms whose images lie 12.1 Å apart. There, at one mean-value k-point, away from Γ, VASP relaxed twelve defect structures with PBEsol, and then, with r²SCAN, the best at each charge that the defect held. A relaxation stops, often at its first step in the second functional, once it is predicted to gain under 4 meV more in the first or 8 meV in the second, and that gain is counted. One that runs out of steps may have up to 50 meV left. The size correction (after Kumagai and Oba) uses a static permittivity of 6.2 to 6.8 by axis.", "Only the nearest neighbours are listed, so longer bonds may be left out.", "The remaining notes are on the crystal's structure and ground state.", "The measured crystal that matches it was made under high pressure, and may be only metastable at normal pressure.", "A real form can lie above another if it is made at high pressure or temperature. DFT can also misrank two forms, as r²SCAN puts rutile above anatase, and hcp Co above bcc.", "The gap in r²SCAN is typically 20 to 30% too narrow, by our tests."], "caution": "Some of these results are doubtful; see the notes after them.", "structure": {"cell": {"a": 10.279, "b": 6.657, "c": 5.064}, "sites": [["Zn", "8d", 0.156, 0.0004, 0.1755], ["Si", "4c", 0.4079, 0.25, 0.1767], ["O", "4c", 0.0606, 0.25, 0.2383], ["O", "4c", 0.3878, 0.25, 0.8567], ["O", "8d", 0.1629, 0.5497, 0.795]], "relaxed_in": "r²SCAN", "starting_structure": "a measured one from the Crystallography Open Database"}, "values": {"host_band_gap_eV": 7.05, "stable_charges": [1, 0], "transition_levels": [{"charges": "+1/0", "above_valence_band_eV": 6.93, "below_conduction_band_eV": 0.12, "kind": "shallow donor"}]}, "ground_state": {"method": "r²SCAN", "program": "our DFT code", "energy_above_hull_meV_per_atom": 14, "magnetic_order": "none"}, "notes_on_the_results": {"notes": ["VASP then ran DD-RSH-CAM on three of the defect's structures and on the perfect cell, with the atoms held. Those are the states that were stable in r²SCAN or might become so, and the hybrid hasn't tested any other charge. The valence-band top is the perfect cell's highest level, moved by r²SCAN's step from its k-point to the true top, and the gap of 7.1 eV is DD-RSH-CAM's by our DFT code. DD-RSH-CAM's share of exact exchange falls from 100% at short range to 33% at long range, which is the inverse of the crystal's electronic permittivity, and is half way between at 0.3 Å.", "As the Fermi level rises through the gap, the defect's charge goes from +1 to 0. (+1/0) is shallow: no deeper state of its electron was found, and a hydrogen-like model with a calculated band mass of 0.38 free-electron masses binds it by roughly 0.12 eV. No negative state was found to be stable in the gap (though the crossing (+1/−1) lies only 0.48 eV inside the conduction band).", "Counting from the valence-band top, the study from r²SCAN's energies, in HSE06's gap of 4.7 eV, has (+1/0) shallow, about 0.12 eV from the conduction-band bottom by a hydrogen-like model.", "At a charge of +1, it has 4 O at 1.55 Å, where Si had 4 O at 1.63 Å.", "In DD-RSH-CAM some of the charge is in a band at a charge of 0, so that state is left out.", "At a charge of +1, DD-RSH-CAM leaves a force of 0.8 eV/Å, net of any in the perfect cell, on an atom, so that state might gain up to some tenths of an eV by relaxing.", "These further numbers aren't settled. A state at a charge of 0 isn't counted, since some of the charge is in a band. If it is counted, then by DD-RSH-CAM's own states, at +1, 0 and −1, (+1/0) lies 0.32 eV below the conduction-band bottom. The energy of so spread an electron depends on the cell. At its one k-point, the perfect crystal's lowest empty level lies 0.44 eV above the conduction-band bottom, and the electron gains up to 0.53 eV by exchange with itself.", "A shallow level's depth isn't the hybrid's own, since the model takes its mass and permittivity from the study in r²SCAN. In our tests on nine oxides of Zn, Cd or main-group metals, DD-RSH-CAM's gap was always wider than the measured one, by 0.7 eV on average. So this gap may be too wide, and levels may lie nearer one edge or both than is given.", "The remaining notes are on the crystal's structure and ground state.", "The crystal lies 14 meV per atom above another structure of this formula, a measured one (COD 9007627) in space group R-3."]}, "run_times": {"this_property": ["Our DFT code, r²SCAN DFPT permittivity and Born charges with their ground state (28 atoms, 36 k-points, further k-points of its own for the field's response): 27 s on 16 vCPUs (AMD EPYC).", "Our DFT code, RPA@r²SCAN dielectric matrix at one q-point with its ground state (28 atoms, 2 k-points, 1,446 empty bands, 150 eV screening cutoff): 46 s on 16 vCPUs (AMD EPYC).", "Our DFT code, DD-RSH-CAM single point (28 atoms, 18 k-points): 70 s on 16 vCPUs (AMD EPYC).", "Our DFT code, r²SCAN single point (28 atoms, 36 k-points): 15 s on 4 vCPUs (AMD EPYC).", "Our DFT code, HSE06 single point (28 atoms, 18 k-points): 49 s on 16 vCPUs (AMD EPYC).", "Our DFT code, r²SCAN single point with band energies (28 atoms, 64 k-points, bands at 4 k-points): 20 s on 4 vCPUs (AMD EPYC).", "Our DFT code, r²SCAN DFPT Γ-point phonons, permittivity and Born charges with their ground state (28 atoms, 36 k-points, further k-points of its own for the field's response): 82 s on 16 vCPUs (AMD EPYC).", "pydefect, finite-size charge corrections, 13 runs: 2 to 3 s each on 4 vCPUs (AMD EPYC), summing to 33 s.", "Its runs, timed or not, include those on the perfect crystal, and the semilocal search for the defect's structures."]}}